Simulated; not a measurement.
{"series": "the O 1s line of a film, from that of the amorphous InGaZnO₄ beside it, by the film", "what_changes": "the film or its model, and with it the interfaces' bonds and dipoles", "about": "These values are gathered from the members' own records, and the series may have further members that aren't given here. A pair of members is compared in the methods that have both. The methods disagree on it if two put it in opposite orders, each by more than any stated margin, and it's otherwise too close to tell if one is within that margin. Signs are counted likewise. A percentage is null where the mean size is within the margin. Agreement between methods doesn't show that they're right.", "quantities": [{"quantity": "the shift between their mean lines, in eV", "methods_and_checks": ["XPS binding energies by ΔSCF in VASP 6.6.1, with plane waves to 420 eV and PAW potentials, in the screened hybrid HSE06, the meta-GGA r²SCAN and the GGA PBEsol, each self-consistent. A binding energy is the total energy with one core electron taken from one atom, less the ground state's, with the atoms held. The valence electrons relax about the hole. The hole is spherical and has no spin, and the other core electrons are frozen, so there are no multiplets, spin–orbit splittings, satellites or widths. The structures were relaxed beforehand in our DFT code's HSE06. The runs have the one k-point (¼, ¼, ¼). The electron leaves the cell, and the hole's periodic images are removed by this study's own solution of Komsa and Pasquarello's model, with the layers' calculated optical permittivities. That leaves a lone hole at its nearest interface, with the thick layer on each side going on for ever, and with any layer of under 8.5 Å between them as it is. No layer has free carriers. Each binding energy is calculated as a difference from the same line in a gas, and put on an absolute scale by the measured O 1s at 539.9 eV in H₂O (as given in Huang, J. Chem. Theory Comput., 20, 7990, 2024). A shift uses no measured value. The valence edge of amorphous InGaZnO₄ is its bulk's, at the layer's middle in the clean stack, in each functional's own bands, and a crystal's includes spin–orbit coupling. Its distance from this cell's last filled level is our DFT code's, with r²SCAN's for PBEsol. A measurement from the Fermi level is higher by that level's height over the edge. Against measurements, this study's HSE06 values (r²SCAN's at metals) were off on average by 0.32 eV (28.4%) in 55 shifts of atoms at interfaces or defects (with the right sign in 50 of the 51 of 0.3 eV or more), 0.33 eV (12.1%) in 16 shifts between layers (with the right sign in 16 of the 16 of 0.3 eV or more) and 0.42 eV (42% of a typical shift of 1 eV) in 38 lines counted from another element's or from a metal's Fermi level. Our marks are 25% with nine right signs in ten for each of the first two groups, and 0.5 eV for the third. By those, the first misses. Without GeO₂'s values, whose miss led us to change Ge's PAW file, the first group was 0.29 eV (26.6%) off, and the first misses. 49 more measured values have no calculated one. A measured peak's assignment to a bonding is itself often inferred, and some were measured on another shell, as Ga's and Ge's 3d. Of the shifts in the first two groups, O's 12 were 0.50 eV (32.1%) off. As a test of the frozen core, HSE06's shifts between gas molecules were set against all-electron ΔSCF in PySCF: O 1s was, on average over 15 shifts, 0.02 eV (1%) off. Each value is a layer's mean, in one small model, and atoms of one bonding differ by a few tenths of an eV in a glass. The core is frozen but for the hole."], "members": [{"member": "amorphous SiO₂, in a stack of amorphous SiO₂ on amorphous InGaZnO₄", "note": "In our DFT code's HSE06 its barrier for holes from amorphous InGaZnO₄ into amorphous SiO₂, as a mean over its interfaces, is 0.81 eV (51%) under one laboratory's measurement.", "HSE06": 1.6, "r²SCAN": 1.64, "PBEsol": 1.53}, {"member": "amorphous SiO₂, in a stack of amorphous SiO₂ on amorphous InGaZnO₄ (model 2)", "note": "In our DFT code's HSE06 its barrier for holes from amorphous InGaZnO₄ into amorphous SiO₂, as a mean over its interfaces, is 0.48 eV (30%) under one laboratory's measurement.", "HSE06": 1.82, "r²SCAN": 1.83, "PBEsol": 1.73}], "agreement": {"margin": 0.1, "all methods": {"on_each_member's_sign": {"agree": 2, "disagree": 0}, "on_each_pair's_order": {"agree": 1, "disagree": 0}}, "r²SCAN against HSE06": {"on_each_member's_sign": {"agree": 2, "disagree": 0}, "on_each_pair's_order": {"agree": 1, "disagree": 0}, "mean_difference": 0.025, "mean_absolute_difference_as_percent_of_the_mean_size": 1.5, "mean_absolute_difference_in_changes_between_members_as_percent_of_their_mean_size": 13.6}, "PBEsol against HSE06": {"on_each_member's_sign": {"agree": 2, "disagree": 0}, "on_each_pair's_order": {"agree": 1, "disagree": 0}, "mean_difference": -0.08, "mean_absolute_difference_as_percent_of_the_mean_size": 4.7, "mean_absolute_difference_in_changes_between_members_as_percent_of_their_mean_size": 9.1}}}]}